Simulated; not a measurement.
{"material": "amorphous Al₈₆La₈Y₆ oxynitride with 30% N", "nominal_atomic_percent": {"Al": 37.32, "La": 3.47, "N": 16.98, "O": 39.62, "Y": 2.6}, "how_its_cells_were_made": "The learned potential PET-MAD-S 1.6 cooled 6 melts of about 99 atoms (starting temperature 3400 to 3700 K) at 74 to 82 K/ps, with its pressure corrected to DFT's, to 45% of their starting temperature, and then to 300 K in a few ps. VASP, in r²SCAN+rVV10 without spin, then relaxed each glass's atoms and volume at 0 K. Springs kept the hot anions from pairing. So fast a quench leaves more disorder than a real glass has, and the composition may really crystallise or unmix.", "cell": "Number 1 of 6. One cell's values scatter about the glass's.", "atoms_in_the_cell": {"Al": 37, "La": 3, "N": 17, "O": 39, "Y": 3}, "structure": {"method": "A learned potential's quench, last relaxed in r²SCAN+rVV10 by our DFT code.", "cubic_cell_side_angstrom": 10.493, "positions_angstrom": {"Al": [[7.77, 1.68, 6.26], [2.41, 5.93, 10.12], [6.31, 6.14, 3.83], [4.27, 4.46, 7.97], [4.25, 10.41, 5.37], [2.3, 2.7, 9.5], [3.81, 10.3, 2.54], [9.72, 4.17, 5.7], [5.62, 6.36, 8.96], [9.87, 6.22, 0.52], [1.73, 0.68, 5.04], [10.36, 7.29, 8.32], [7.76, 7.57, 10.42], [1.39, 0.72, 1.33], [4.94, 7.44, 1.35], [1.55, 4.68, 7.45], [3.19, 8.88, 0.32], [2.77, 2.84, 3.11], [6.71, 9.99, 1.17], [3.17, 7.52, 7.82], [8.47, 6.8, 5.54], [0.7, 7.21, 5.78], [1.39, 9.05, 3.31], [3.11, 2.71, 5.72], [8.0, 4.79, 9.06], [10.0, 2.33, 8.05], [1.15, 4.43, 1.46], [5.6, 7.61, 6.09], [8.93, 5.0, 3.03], [6.75, 9.7, 4.47], [9.62, 9.54, 5.59], [8.53, 7.96, 3.12], [9.29, 0.01, 2.75], [0.09, 2.29, 3.55], [6.34, 4.89, 1.21], [9.5, 9.93, 10.0], [6.63, 4.45, 6.3]], "La": [[3.24, 5.74, 4.47], [5.84, 2.3, 9.8], [9.06, 2.36, 0.7]], "N": [[5.61, 9.45, 6.0], [6.19, 6.58, 0.25], [6.22, 4.65, 8.13], [7.68, 9.37, 10.07], [9.58, 7.84, 6.52], [2.16, 9.51, 1.69], [7.14, 4.84, 2.88], [3.13, 4.33, 6.58], [1.62, 2.49, 4.6], [8.91, 6.42, 9.4], [7.62, 9.55, 2.74], [10.02, 0.21, 1.05], [3.81, 6.05, 8.79], [4.89, 9.34, 1.23], [3.12, 0.96, 6.36], [7.11, 7.64, 4.63], [8.1, 10.49, 5.62]], "O": [[9.3, 6.46, 3.95], [4.92, 6.69, 2.94], [1.12, 5.91, 8.69], [3.14, 1.43, 2.12], [9.17, 3.51, 8.94], [1.53, 7.86, 7.21], [6.29, 7.49, 7.77], [9.84, 3.89, 4.02], [0.58, 10.33, 6.1], [0.52, 5.34, 6.12], [9.77, 4.68, 1.48], [4.16, 3.13, 4.23], [7.03, 1.37, 7.87], [9.38, 2.58, 6.42], [9.88, 0.74, 8.74], [3.9, 2.98, 8.88], [0.1, 8.76, 9.27], [8.79, 7.29, 1.45], [6.79, 1.29, 1.17], [2.11, 4.13, 10.48], [7.37, 4.06, 0.06], [0.66, 0.45, 3.43], [9.91, 8.99, 3.81], [2.34, 4.52, 2.72], [3.38, 7.13, 0.62], [1.54, 7.51, 4.28], [1.16, 3.01, 8.09], [8.29, 5.15, 6.17], [5.24, 0.35, 3.79], [0.79, 2.6, 1.85], [6.77, 2.9, 5.47], [3.15, 8.91, 9.01], [3.88, 7.35, 6.23], [5.18, 3.59, 1.38], [1.06, 6.2, 0.82], [5.66, 5.63, 5.41], [1.93, 1.1, 10.05], [2.88, 9.89, 4.2], [8.9, 1.73, 3.1]], "Y": [[6.05, 2.53, 3.16], [7.11, 9.68, 7.67], [1.57, 10.22, 8.11]]}}, "density": {"method": "The volume that VASP's r²SCAN+rVV10 gave after the learned potential's quench.", "known_error": "It was 4% from the measured density (root mean square) in 45 oxide glasses and dense films.", "g_per_cm3": 3.66}, "thermal_conductivity": {"method": "Calculated by the harmonic theory of Allen and Feldman, in r²SCAN+rVV10 without spin, by our plane-wave PAW DFT code. That relaxed the cell's atoms again at its volume, to 0.003 eV/Å, and found its force constants by perturbation theory, at 500 eV and Γ. They were interpolated to 4×4×4 wavevectors, with the long-ranged forces of the Born charges. A mode's diffusivity sums its couplings to the others by the heat flux, and we gave that sum's delta function a Gaussian's standard deviation of 1.5 meV, which is four spacings of the lower half of the modes. The modes have Bose–Einstein statistics, and the structure is frozen at every temperature. Anharmonicity, the long free paths of sound waves, any electrons' heat and a film's interfaces are left out.", "known_error": "It usually reads low, and it failed its check on films. For about 55 bulk oxide glasses at room temperature, it gave a median 0.8 of the measured value, and 0.65 to 1.1 for eight in ten. About a quarter of those were measured as diffusivities, which we multiplied by our own heat capacities. For 19 oxide and nitride films the median was 0.8 too, but that range was 0.5 to 1.6, and it predicted the changes between one laboratory's films no better than assuming none. In–Zn and In–Ga–Zn oxides read 0.45 to 0.75, and no oxide of Hf or Zr could be checked. Other temperatures are nearly unchecked, and the cold values can be much lower still, as Si₃N₄'s was at 100 K.", "at_300_k_w_per_m_k": 1.15, "along_x_y_and_z_at_300_k_w_per_m_k": [1.15, 1.17, 1.13], "by_temperature_w_per_m_k": {"100 K": 0.43, "150 K": 0.687, "200 K": 0.888, "250 K": 1.04, "300 K": 1.15, "400 K": 1.29, "500 K": 1.37, "600 K": 1.42}}, "dielectric_response": {"method": "Perturbation theory in r²SCAN+rVV10 by our DFT code, on a shifted 2×2×2 mesh, with the ions' part from the harmonic modes at Γ. One soft mode can dominate that part in a cell.", "known_error": "These weren't themselves checked against measurements. In 356 oxide cells both constants were a median 2% above those of a method in VASP, whose static constant erred by about 25% against measured oxides. That one was 1.6 to 1.8 times too high for five of nine films with much La or Zr, and only 0.4 to 0.6 of the four highest measured constants, those of Nb₂O₅, SrTa₂O₆, LaLuO₃ and a bismuth borate.", "electronic_dielectric_constant": 3.52, "static_dielectric_constant": 10.5, "mean_born_charges_e": {"Al": 2.65, "La": 4.01, "N": -2.34, "O": -2.08, "Y": 3.66}}, "run_times": ["r²SCAN+rVV10 relaxation, perturbation theory with a field and Allen–Feldman sums in our DFT code (99 atoms): 342 s on 16 vCPUs (AMD EPYC)."]}